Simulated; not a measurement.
{"formula": "Zn2MnF6", "space_group": "R3", "property": "magnetic ordering temperature, exchange couplings and magnons", "method": {"name": "r²SCAN+U (U = 1.7 eV on Mn) fit to collinear orders' energies, with a classical Monte Carlo", "program": "The DFT code and UppASD 6.0.2", "known_error": "On oxides and fluorides with a U it was mostly too low, and came within a quarter of the measured ordering temperature for 7 of 9 in our first test but only 1 of 11 in a second, where it gave 0.1 to 2 times the measured one, and it was far too high for a ferromagnetic iodide."}, "notes": ["These values belong to the calculated collinear order, which may well not be the real one, and another order would have others.", "The couplings are from the energies of collinear orders, with the relaxed crystal held. 14 runs were made, in cells of up to 36 atoms. The k-meshes have 24 to 49 points.", "The model leaves out anisotropy, which can hold a collinear order against a small gain.", "The Curie–Weiss temperature is much rougher than an ordering temperature, and can have the wrong sign where couplings compete.", "A coupling's neighbours are the number of such pairs that an atom of its first site has, on average.", "With the same couplings, quantum spins S would have mean-field and Curie–Weiss temperatures (S + 1)/S times as large as these classical ones.", "With a U the couplings and magnons may still be too strong. Classical spins order too low, which can hide that in the temperature.", "The remaining notes are on the crystal's structure and ground state.", "In our tests on five chlorides and bromides, the gap in r²SCAN with a U was up to 1.5 eV too narrow. We have tested no fluoride, whose gap may be several eV too narrow.", "r²SCAN+U can choose the wrong magnetic order, or give one to a crystal that really has none."], "caution": "Some of these results are doubtful; see the notes after them.", "values": {"curie_temperature_K": null, "mean_field_temperature_K": null, "curie_weiss_temperature_K": -1.5, "model_keeps_the_order": false, "magnon_bandwidth_meV": null, "mean_spins_with_what_they_induce_μB": {"Mn": 5.0}, "chief_couplings": [{"pair": "Mn–Mn", "distance_Å": 5.35, "neighbours": 6, "J_meV": -0.03}, {"pair": "Mn–Mn", "distance_Å": 5.62, "neighbours": 6, "J_meV": -0.03}, {"pair": "Mn–Mn", "distance_Å": 7.76, "neighbours": 6, "J_meV": 0.0}, {"pair": "Mn–Mn", "distance_Å": 9.26, "neighbours": 6, "J_meV": 0.0}]}, "structure": {"cell": {"a": 5.349, "c": 14.078}, "sites": [["Zn", "3a", 0, 0, 0], ["Zn", "3a", 0, 0, 0.2011], ["Mn", "3a", 0, 0, 0.5043], ["F", "9b", 0.0091, 0.3403, 0.5936], ["F", "9b", 0.0344, 0.6314, 0.7667]], "relaxed_in": "r²SCAN+U (U = 1.7 eV on Mn)", "starting_structure": "a calculated one from the Alexandria database"}, "ground_state": {"method": "r²SCAN+U", "program": "dft", "energy_above_hull_meV_per_atom": 69, "magnetic_order": "ferromagnetic", "kind_of_order_is_decided_in_this_method": false}, "notes_on_the_results": {"notes": ["They are fitted to E = −Σ J e·e over pairs of unit vectors, so a positive J favours parallel spins. There are 4 couplings, out to 9.3 Å, which take in those of longer bonds. The fit misses the energies by 0.00 meV per spin, where those energies span 0.26 meV per spin. One of the orders lies 0.26 meV per spin below the calculated order.", "All of one atom's couplings add up to: Mn −0.38 meV.", "Cooled in UppASD, the model ends in another collinear order, 0.26 meV per spin below this order. In that state the Mn–Mn pairs at 5.35 Å that are parallel in this order have a mean cosine of −0.34, and the Mn–Mn pairs at 5.62 Å that are parallel in this order have a mean cosine of −0.34.", "In a classical Monte Carlo (UppASD) the cooled state orders at 0.23 K, against 0.54 K in mean field. Since that state isn't the collinear order that was calculated, neither of its temperatures is given as a value.", "The remaining notes are on the crystal's structure and ground state.", "The magnetic order is undecided, since the lowest states are too close to rank with confidence.", "The gap depends on the order: in r²SCAN+U and on the same k-points, another state, with opposed spins and no net moment, has a gap that is 0.17 eV wider."]}, "run_times": {"this_property": ["r²SCAN+U single point, 12 runs (spin-polarised): from 8 s (18 atoms, 36 k-points) to 31 s (36 atoms, 24 k-points) on 16 vCPUs (AMD EPYC), summing to 3.8 min.", "r²SCAN+U single point, 2 runs (18 atoms, 49 k-points, spin-polarised): 12 to 19 s each on 4 vCPUs (AMD EPYC).", "UppASD, classical Heisenberg Monte Carlo temperature scan with the model's ground state (1 spin and 12 couplings per cell, supercells of some thousands of spins): 25 s on 16 vCPUs (AMD EPYC).", "Together these used 69 vCPU-minutes."]}}